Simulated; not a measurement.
{"formula": "Co2O(CO3)2", "space_group": "C2", "property": "altermagnetism and spin splitting", "method": {"name": "r²SCAN+U (U = 2.3 eV on Co)", "program": "dft", "known_error": "Its classing of a given order agreed with a second analysis for all 137 antiferromagnets in our tests, and r²SCAN overstated the largest splitting by 40% in the one metal that we set against photoemission (Yang et al., arXiv:2405.12575)."}, "notes": ["The remaining notes are on the crystal's structure and ground state.", "In our tests on oxides, the gap in r²SCAN with a U missed measured ones by 0.5 eV on average, and was about as often too wide as too narrow.", "r²SCAN+U can choose the wrong magnetic order, or give one to a crystal that really has none."], "caution": "The crystal's structure or ground state is in some doubt; see the notes after the results.", "structure": {"cell": {"a": 13.144, "b": 8.071, "c": 10.303, "beta": 88.66}, "sites": [["Co", "4c", -0.0045, 0, 0.1671], ["Co", "4c", 0.1573, 0.4956, 0.6069], ["Co", "4c", 0.1922, 0.5301, 0.2779], ["C", "4c", -0.0156, 0.3381, 0.7355], ["C", "4c", 0.1392, 0.813, 0.7328], ["C", "4c", 0.1813, 0.8492, 0.2381], ["O", "2a", 0, -0.0042, 0], ["O", "4c", 0.0369, 0.2089, 0.7565], ["O", "4c", 0.0234, 0.4533, 0.6621], ["O", "4c", 0.1049, 0.3569, 0.2162], ["O", "4c", 0.0419, 0.8053, 0.733], ["O", "4c", 0.1366, 0.9858, 0.2233], ["O", "4c", 0.1514, 0.7147, 0.1813], ["O", "4c", 0.1947, 0.5084, 0.4456], ["O", "4c", 0.1969, 0.7008, 0.6878], ["O", "4c", 0.1762, 0.9471, 0.784], ["O", "4c", 0.2412, 0.333, 0.6881]], "relaxed_in": "r²SCAN+U (U = 2.3 eV on Co)", "starting_structure": "a calculated one from the Materials Project"}, "values": {"is_altermagnet": true, "largest_spin_moment_within_a_sphere_μB": 2.73, "wave_type": "d", "mean_splitting_in_the_top_1_eV_of_filled_states_eV": 0.025, "mean_splitting_in_the_bottom_1_eV_of_empty_states_eV": 0.009, "largest_splitting_in_those_filled_states_eV": 0.141, "is_clearly_below_other_sorts_of_order": true, "best_other_order_less_best_altermagnet_meV_per_magnetic_atom": 0.7}, "ground_state": {"method": "r²SCAN+U", "program": "dft", "energy_above_hull_meV_per_atom": 152, "magnetic_order": "antiferromagnetic"}, "notes_on_the_results": {"notes": ["In the calculated order, spins are opposed in all of the Co2–Co3 pairs at 3.42 Å and in all of the Co1–Co1 pairs at 3.44 Å. An element's sites are numbered as they come in the structure. The real crystal's pattern can be another.", "It is an altermagnet, of d-wave type. No translation or inversion takes one spin's atoms to the other's, but a twofold rotation does. So the two spins' bands are split, with a sign that changes across two surfaces through Γ. Of the orders that were searched, the best that isn't an altermagnet lies 0.7 meV per Co higher. That compares the best order of each sort on the structure and k-points of the search's rougher runs, and so leaves out what each gains by relaxing. An order that alternates from cell to cell is no altermagnet. For each of the 5 distinct ways to double the cell, the one that is most like this order was also run, with no atom moved from this order's own relaxed structure. The lowest of those, which alternates across the (110) planes, lies 1 meV per Co higher. The energy that is given for the best other order counts the lowest of the doubled cells too.", "The splittings leave out spin–orbit coupling, and are between each band and the same band of the other spin at its k-point. A mean splitting is over a mesh of 251 k-points that is skewed to keep off the planes where symmetry allows no splitting. The largest splitting found in the top 1 eV of the filled states is 0.14 eV, between −0.76 and −0.62 eV from the valence top, at the zone-boundary point k = (0.5, 0.5, 0). Bands are paired in order of energy, which understates a splitting where they cross. Here k is in the reciprocal axes of the conventional cell.", "The remaining notes are on the crystal's structure and ground state.", "The crystal's relaxation moved far from the starting structure."]}, "run_times": {"this_property": ["r²SCAN+U single point with band energies (33 atoms, 75 k-points, bands at 125 k-points, spin-polarised): 3.0 min on 16 vCPUs (AMD EPYC).", "r²SCAN+U single point, 6 runs (spin-polarised): from 45 s (33 atoms, 4×4×4 k-mesh) to 3.6 min (66 atoms, 32 k-points) on 16 vCPUs, summing to 9.3 min.", "Together these used 3.3 vCPU-hours."]}}